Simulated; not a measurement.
{"formula": "Bi", "space_group": "R-3m", "property": "dilute substitutional solute", "of": {"solute": "Ag"}, "method": {"name": "r²SCAN+rVV10 supercell, relaxed in a fixed cell and corrected for its strain", "program": "dft", "known_error": "In pure non-magnetic metals, plain r²SCAN missed 22 measured heats of solution by 0.13 eV on average and up to 0.5, 32 changes of volume by 0.6 Å³ and up to 3.8, with transition metals' the worst, and 18 bindings with a vacancy by 0.07 eV and up to 0.2, and all three heats at saturation were 0.3 to 0.7 eV too high."}, "notes": ["One atom of Ag took the place of one of Bi in a supercell of 50 atoms that repeats every 12.0 Å, and the atoms were relaxed in the fixed cell.", "No site between the atoms was calculated. Each relaxation kept its starting symmetry, so a lower form with less would have been missed. Zero-point motion and the entropy of vibrations are left out.", "The values leave out spin–orbit coupling."], "values": {"replaces": "Bi", "heat_of_solution_from_its_element_eV": 1.19, "heat_of_solution_at_saturation_eV": 1.19, "change_of_volume_Å3_per_solute_atom": -21.2}, "structure": {"cell": {"a": 4.52, "c": 12.042}, "sites": [["Bi", "6c", 0, 0, 0.2336]], "relaxed_in": "r²SCAN+rVV10", "starting_structure": "a measured one from the Crystallography Open Database"}, "ground_state": {"method": "r²SCAN+rVV10", "program": "dft", "energy_above_hull_meV_per_atom": 0, "magnetic_order": "none"}, "notes_on_the_results": {"notes": ["Its heat of solution is 1.19 eV, counted from fcc Ag (space group Fm-3m). None of the compounds of Ag that were calculated would form first, so the heat at saturation is the same. The higher that is, the less dissolves.", "Relaxing moves the nearest atoms: 6 Bi by 0.19 Å inwards on average. By the cell's stress and the host's bulk modulus, each atom of Ag would shrink the crystal by 21.2 Å³, or 60% of a mean atom's volume. For the fixed cell's strain, 0.03 eV has been taken off its energy there. The Ag has next to no moment."]}, "run_times": {"this_property": ["Choice of a supercell: 4 s on 16 vCPUs (AMD EPYC).", "r²SCAN+rVV10 single point, 3 runs (2 atoms, 3,125 k-points): 7 to 12 s each on 4 vCPUs (AMD EPYC), summing to 29 s.", "r²SCAN+rVV10 single point, 2 runs (50 atoms): 1.8 min (3×3×3 k-mesh, spin-polarised) and 2.2 min (5×5×5 k-mesh) on 16 vCPUs (AMD EPYC).", "r²SCAN+rVV10 relaxation in a fixed cell, 2 runs (50 atoms, 3×3×3 k-mesh): 70 s (5 steps) and 94 s (6 steps) on 16 vCPUs (AMD EPYC).", "Together these used 1.9 vCPU-hours.", "Its runs, timed or not, include those on the perfect crystal, but not any shared ones behind its elements' energies and its competing phases."]}}